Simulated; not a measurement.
{"formula": "Sc5Ga3", "space_group": "P6_3/mcm", "property": "relaxed structure and ground state", "method": {"name": "vdW-DF2", "program": "VASP 6.6.1", "in_general": "The crystal is relaxed with density functional theory in VASP, a plane-wave PAW code, using vdW-DF2, a nonlocal van der Waals functional, with spin. DFT starts from a learned potential's guess (PET-MAD or PET-OMat) where that lies near the starting structure, and from the starting structure too where the guess goes far. A few collinear magnetic orders are tried wherever a moment survives, and the relaxation keeps the starting symmetry unless such an order lowers it. All this is at 0 K, for perfectly ordered crystals, without zero-point energy, spin–orbit coupling or a Hubbard U. VASP gives the energies, forces and stresses, and our own optimiser moves the atoms and the cell, with the stress corrected for the finite cutoff."}, "structure": {"cell": {"a": 8.197, "c": 6.049}, "sites": [["Sc", "4d", "1/3", "2/3", 0], ["Sc", "6g", 0.2372, 0, 0.25], ["Ga", "6g", 0.6002, 0, 0.25]], "relaxed_in": "vdW-DF2", "starting_structure": "a calculated one from the Materials Project", "before_relaxation": {"space_group": "P6_3/mcm", "cell": {"a": 8.092, "c": 5.948}, "sites": [["Sc", "4d", "1/3", "2/3", 0], ["Sc", "6g", 0.2447, 0, 0.25], ["Ga", "6g", 0.603, 0, 0.25]]}}, "values": {"volume_Å3_per_atom": 22.0, "density_g_per_cm3": 4.09, "formation_energy_eV_per_atom": -0.426, "band_gap_eV": 0.0, "magnetic_order": "none"}, "notes_on_the_results": {"notes": ["Relaxed Sc₅Ga₃: space group P6_3/mcm, 16 atoms in the primitive cell, 22.00 Å³ per atom, 4.09 g/cm³", "Neighbours: Sc1 has 6 Ga at 2.93 Å and 8 Sc (2 at 3.02 and 6 at 3.54 Å). Sc2 has 5 Ga (2 at 2.85, 1 at 2.98 and 2 at 3.31 Å) and 10 Sc (2 at 3.37, 4 at 3.54 and 4 at 3.60 Å). Ga has 9 Sc at 2.85 to 3.31 Å. The shortest Ga–Ga distance is 3.44 Å.", "Formation energy: −0.426 eV per atom, from hcp Sc (space group P6_3/mmc) and α-Ga (space group Cmce).", "Magnetism: no moments. No lower state came from starting with parallel or opposed spins.", "Band gap (vdW-DF2): none, so it is a metal. The density of states at the Fermi level, averaged over about 0.1 eV, is 1.35 per eV per atom."]}, "run_times": {"this_calculation": ["The learned potential PET-MAD, first guess at the structure, which DFT may not use (16 atoms): 12 s on 4 vCPUs (Intel Xeon).", "VASP, vdW-DF2 single point, 10 runs: from 1.7 min (16 atoms, 3×3×3 k-mesh, spin-polarised, light settings) to 21 min (32 atoms, 48 k-points, spin-polarised, light settings) on 32 vCPUs, summing to 49 min.", "The learned potential PET-OMat, finite-difference Hessian to precondition DFT's relaxation (16 atoms): 10 s on 4 vCPUs (AMD EPYC).", "VASP, vdW-DF2 relaxation (16 atoms, 80 k-points, 5 steps): 13 min on 32 vCPUs (AMD EPYC).", "VASP, vdW-DF2 single point with band energies (16 atoms, 175 k-points, bands at 64 k-points): 7.4 min on 32 vCPUs (AMD EPYC).", "Together these used 37 vCPU-hours."]}}